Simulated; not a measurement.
{"material": "monolayer PtSe₂ on WSi₂(110)", "family": "contacts to monolayer semiconductors", "design": {"channel": "PtSe2", "contact": "WSi2", "face": null}, "system": "monolayer PtSe₂ on WSi₂(110)", "channel": "PtSe₂", "contact": "WSi₂", "contact_structure": "C11b", "contact_face": "(110)", "method": "One unstrained sheet on a slab of the contact, relaxed in r²SCAN+rVV10 by our DFT code, with 0.1 eV of Gaussian smearing, from a structure that the learned potential PET-MAD had chosen and relaxed. The free sheet's HSE06 band edges, with spin–orbit shifts from r²SCAN in VASP, are placed by the electrostatic potential at the sheet's innermost atoms. The values are the cells' weighted mean.", "check_against_measurements": {"summary": "Against published spectra of 18 monolayers on clean conductors (such as those of Bruix et al.), hole barriers were 0.20 eV off (root mean square, and 0.64 at worst), and the change from one channel to another 0.13 eV off, while three monolayer transistors' electron barriers (Xing et al. and Liu et al.) were 0.16 to 0.63 eV under the calculated ones. The change from one contact to another is much less sure: in those spectra it was 0.23 eV off, no better than predicting no change (0.20), and in devices, mostly of thicker flakes that were calculated as one sheet, it was 0.34 eV off against 0.42, a gain that rests on one laboratory's series, with only 5 of 14 large calculated changes measured at half their size or more. One more measured contact gave no result, as its relaxation didn't settle. A later comparison, with one spectrum each of MoSSe, WSSe, PtTe₂, phosphorene, arsenene and PbI₂ (such as that of Sakano et al.), was worse: their hole barriers were 0.38 eV off (0.73 for phosphorene), and a change of channel 0.41 eV, against 0.73 for predicting none. Beyond those, only the dichalcogenides of Mo and W, PtSe₂, InSe and GaSe were compared. The other properties, the metallic compounds and most of the other contacts weren't.", "properties": {"electron barrier": {"bar": "missed, with an error of 0.23 eV in a change of contact in spectra, against 0.20 for predicting no change, though it met the bar in devices and, over all the spectra, for a change of channel", "least_change_taken_as_resolved": "0.45 eV"}, "hole barrier": {"bar": "missed, with an error of 0.23 eV in a change of contact in spectra, against 0.20 for predicting no change, though it met the bar in devices and, over all the spectra, for a change of channel", "least_change_taken_as_resolved": "0.45 eV"}}, "failed": {"a barrier's change between two contacts, against spectra": "an error in a change of 0.23 eV, against a bar of 0.40 and 0.20 for predicting no change, though it beat that against devices"}}, "limits": "This is an ideal, clean and static contact to an undoped sheet, unlike a metal that is evaporated straight onto one. The free sheet's edges are moved rigidly, which leaves out the contact's screening of the gap and the mixing of their states. Barriers read from transistors can be far lower. Only pure Fe, Co and Ni have spin, and no charge density wave is looked for, though a contact's free top layer can relax into one. The sheet can shift one thin slab's work function by up to about 0.3 eV.", "caution": "Some of these results are doubtful; see the notes after them.", "definitions": "The electron barrier is the sheet's conduction edge less the Fermi level, and the hole barrier the Fermi level less its valence edge. The spacing is between the two facing planes of atoms. The work of separation parts the two without letting either relax.", "free_sheet": {"structure": "1T", "lattice_A": [3.684, 3.684], "ionisation_energy_eV": 5.874, "electron_affinity_eV": 4.133}, "values": {"electron_barrier_eV": 0.883, "hole_barrier_eV": 0.858, "work_function_of_slab_underside_eV": 4.266, "vacuum_level_change_on_adding_sheet_eV": 0.624, "rigid_work_of_separation_J_per_m2": 1.213, "spacing_between_outer_planes_A": 2.581}, "cells": [{"contact_thickness": "4 planes", "contact_strains": [-0.0162, -0.0232], "area_A2": 152.83, "weight": 0.5, "values": {"electron_barrier_eV": 0.891, "hole_barrier_eV": 0.85, "work_function_of_slab_underside_eV": 4.273, "vacuum_level_change_on_adding_sheet_eV": 0.626, "rigid_work_of_separation_J_per_m2": 1.188, "spacing_between_outer_planes_A": 2.585}, "largest_force_eV_per_A": 0.021, "structure_from_learned_potential": {"cell_A": [[-3.684, 12.763, 0.0], [-9.211, -9.572, 0.0], [0.0, 0.0, 26.4]], "symbols": ["Pt", "Se", "Se", "Pt", "Se", "Se", "Pt", "Se", "Se", "Pt", "Se", "Se", "Pt", "Se", "Se", "Pt", "Se", "Se", "Pt", "Se", "Se", "Pt", "Se", "Se", "Pt", "Se", "Se", "Pt", "Se", "Se", "Pt", "Se", "Se", "Pt", "Se", "Se", "Pt", "Se", "Se", "W", "W", "W", "W", "W", "W", "W", "W", "W", "Si", "Si", "Si", "Si", "Si", "Si", "Si", "Si", "Si", "Si", "Si", "Si", "Si", "Si", "Si", "Si", "Si", "Si", "W", "W", "W", "W", "W", "W", "W", "W", "W", "Si", "Si", "Si", "Si", "Si", "Si", "Si", "Si", "Si", "Si", "Si", "Si", "Si", "Si", "Si", "Si", "Si", "Si", "W", "W", "W", "W", "W", "W", "W", "W", "W", "Si", "Si", "Si", "Si", "Si", "Si", "Si", "Si", "Si", "Si", "Si", "Si", "Si", "Si", "Si", "Si", "Si", "Si", "W", "W", "W", "W", "W", "W", "W", "W", "W", "Si", "Si", "Si", "Si", "Si", "Si", "Si", "Si", "Si", "Si", "Si", "Si", "Si", "Si", "Si", "Si", "Si", "Si"], "positions_A": [[-16.089, -4.277, 17.847], [-16.079, -2.057, 18.997], [-14.272, -3.458, 16.386], [-17.876, -0.971, 17.634], [-17.663, 1.131, 19.001], [-15.962, -0.003, 16.31], [-19.594, 2.245, 17.862], [-19.568, 4.244, 19.386], [-17.641, 3.418, 16.408], [-14.157, -1.182, 17.627], [-14.12, 0.914, 19.0], [-12.154, -0.258, 16.421], [-15.835, 2.141, 17.622], [-15.875, 4.16, 19.175], [-13.8, 3.185, 16.396], [-17.766, 5.352, 17.978], [-17.889, 7.511, 19.241], [-15.923, 6.391, 16.597], [-12.188, 2.024, 17.862], [-12.295, 4.138, 19.262], [-10.332, 3.188, 16.734], [-14.051, 5.282, 17.88], [-14.121, 7.44, 19.229], [-12.282, 6.401, 16.625], [-16.018, 8.474, 17.879], [-16.085, 10.608, 19.191], [-14.123, 9.551, 16.622], [-8.589, 2.125, 18.153], [-8.609, 4.316, 19.392], [-6.807, 3.107, 16.712], [-10.479, 5.328, 18.005], [-10.392, 7.566, 19.196], [-8.891, 6.414, 16.414], [-12.277, 8.576, 17.894], [-12.171, 10.68, 19.265], [-10.597, 9.839, 16.406], [-14.104, 11.653, 18.002], [-14.162, 13.772, 19.4], [-12.319, 12.843, 16.734], [-2.474, 8.568, 13.882], [-5.477, 5.364, 13.888], [-1.231, 4.253, 13.807], [-8.589, 2.13, 13.825], [-4.338, 1.011, 13.887], [-0.054, 0.017, 13.884], [-7.363, -2.188, 13.888], [-3.069, -3.189, 13.843], [-6.077, -6.383, 13.881], [-4.322, 10.33, 13.9], [-7.33, 7.109, 13.881], [-3.023, 6.07, 13.892], [-10.467, 3.922, 13.963], [-6.132, 2.858, 13.948], [-1.881, 1.802, 13.9], [-9.224, -0.353, 13.966], [-4.948, -1.457, 13.885], [-8.009, -4.651, 13.893], [-2.488, -0.722, 13.863], [-5.499, -3.936, 13.877], [-4.88, 7.842, 13.865], [-8.565, -7.091, 13.982], [-7.933, 4.586, 13.916], [-3.69, 3.526, 13.958], [-11.028, 1.467, 13.911], [-6.8, 0.313, 13.906], [-9.824, -2.838, 13.982], [-10.132, 0.532, 11.603], [-3.992, 6.913, 11.603], [-8.904, -3.723, 11.603], [-7.062, 3.723, 11.603], [-2.763, 2.659, 11.603], [-7.676, -7.977, 11.603], [-5.834, -0.532, 11.603], [-1.535, -1.595, 11.603], [-8.29, 7.977, 11.603], [-11.982, 2.312, 11.639], [-5.842, 8.694, 11.639], [-10.754, -1.942, 11.639], [-8.912, 5.503, 11.639], [-4.614, 4.439, 11.639], [-9.526, -6.197, 11.639], [-7.684, 1.248, 11.639], [-3.385, 0.185, 11.639], [-6.456, -3.006, 11.639], [-0.913, 0.879, 11.639], [-3.984, -2.312, 11.639], [-3.37, 9.388, 11.639], [-7.054, -5.503, 11.639], [-6.44, 6.197, 11.639], [-2.141, 5.133, 11.639], [-9.51, 3.006, 11.639], [-5.212, 1.942, 11.639], [-8.282, -1.248, 11.639], [-8.597, 2.127, 9.392], [-2.456, 8.509, 9.392], [-7.369, -2.127, 9.392], [-5.527, 5.318, 9.392], [-1.228, 4.254, 9.392], [-6.141, -6.382, 9.392], [-4.298, 1.064, 9.392], [0.0, 0.0, 9.392], [-3.07, -3.191, 9.392], [-10.447, 3.908, 9.324], [-4.306, 10.289, 9.324], [-9.219, -0.347, 9.324], [-7.377, 7.098, 9.324], [-3.078, 6.035, 9.324], [-7.991, -4.601, 9.324], [-6.149, 2.844, 9.324], [-1.85, 1.78, 9.324], [-4.92, -1.41, 9.324], [-8.589, -7.098, 9.324], [-2.448, -0.717, 9.324], [-11.045, 1.41, 9.324], [-5.519, -3.908, 9.324], [-4.905, 7.792, 9.324], [-9.817, -2.844, 9.324], [-7.975, 4.601, 9.324], [-3.676, 3.538, 9.324], [-6.747, 0.347, 9.324], [-7.062, 3.723, 7.168], [-10.132, 0.532, 7.168], [-5.834, -0.532, 7.168], [-3.992, 6.913, 7.168], [-8.904, -3.723, 7.168], [-4.606, -4.786, 7.168], [-2.763, 2.659, 7.168], [-7.676, -7.977, 7.168], [-1.535, -1.595, 7.168], [-8.912, 5.503, 7.0], [-11.982, 2.312, 7.0], [-7.684, 1.248, 7.0], [-5.842, 8.694, 7.0], [-10.754, -1.942, 7.0], [-6.456, -3.006, 7.0], [-4.614, 4.439, 7.0], [-9.526, -6.197, 7.0], [-3.385, 0.185, 7.0], [-7.054, -5.503, 7.0], [-0.913, 0.879, 7.0], [-9.51, 3.006, 7.0], [-3.984, -2.312, 7.0], [-3.37, 9.388, 7.0], [-8.282, -1.248, 7.0], [-6.44, 6.197, 7.0], [-2.141, 5.133, 7.0], [-5.212, 1.942, 7.0]]}, "structure_after_dft": {"cell_A": [[-3.684, 12.763, 0.0], [-9.211, -9.572, 0.0], [0.0, 0.0, 26.4]], "symbols": ["Pt", "Se", "Se", "Pt", "Se", "Se", "Pt", "Se", "Se", "Pt", "Se", "Se", "Pt", "Se", "Se", "Pt", "Se", "Se", "Pt", "Se", "Se", "Pt", "Se", "Se", "Pt", "Se", "Se", "Pt", "Se", "Se", "Pt", "Se", "Se", "Pt", "Se", "Se", "Pt", "Se", "Se", "W", "W", "W", "W", "W", "W", "W", "W", "W", "Si", "Si", "Si", "Si", "Si", "Si", "Si", "Si", "Si", "Si", "Si", "Si", "Si", "Si", "Si", "Si", "Si", "Si", "W", "W", "W", "W", "W", "W", "W", "W", "W", "Si", "Si", "Si", "Si", "Si", "Si", "Si", "Si", "Si", "Si", "Si", "Si", "Si", "Si", "Si", "Si", "Si", "Si", "W", "W", "W", "W", "W", "W", "W", "W", "W", "Si", "Si", "Si", "Si", "Si", "Si", "Si", "Si", "Si", "Si", "Si", "Si", "Si", "Si", "Si", "Si", "Si", "Si", "W", "W", "W", "W", "W", "W", "W", "W", "W", "Si", "Si", "Si", "Si", "Si", "Si", "Si", "Si", "Si", "Si", "Si", "Si", "Si", "Si", "Si", "Si", "Si", "Si"], "positions_A": [[-16.081, -4.236, 17.835], [-16.092, -2.043, 19.001], [-14.282, -3.395, 16.382], [-17.879, -0.967, 17.642], [-17.7, 1.138, 19.01], [-15.986, 0.019, 16.336], [-19.619, 2.238, 17.853], [-19.605, 4.248, 19.351], [-17.676, 3.449, 16.432], [-14.182, -1.125, 17.643], [-14.125, 0.965, 18.997], [-12.192, -0.21, 16.412], [-15.886, 2.152, 17.642], [-15.89, 4.184, 19.169], [-13.891, 3.215, 16.383], [-17.789, 5.382, 18.009], [-17.86, 7.573, 19.228], [-16.03, 6.454, 16.574], [-12.243, 2.087, 17.815], [-12.372, 4.207, 19.201], [-10.375, 3.222, 16.653], [-14.125, 5.319, 17.825], [-14.152, 7.477, 19.182], [-12.36, 6.407, 16.53], [-16.026, 8.544, 17.836], [-16.072, 10.656, 19.163], [-14.102, 9.629, 16.569], [-8.608, 2.16, 18.084], [-8.652, 4.348, 19.313], [-6.787, 3.138, 16.704], [-10.528, 5.345, 17.938], [-10.434, 7.565, 19.148], [-8.906, 6.422, 16.405], [-12.296, 8.582, 17.845], [-12.207, 10.677, 19.229], [-10.59, 9.825, 16.407], [-14.118, 11.708, 17.971], [-14.196, 13.841, 19.324], [-12.313, 12.856, 16.693], [-2.481, 8.56, 13.88], [-5.488, 5.36, 13.887], [-1.213, 4.259, 13.791], [-8.6, 2.126, 13.78], [-4.337, 1.01, 13.895], [-0.06, 0.015, 13.882], [-7.351, -2.179, 13.889], [-3.071, -3.19, 13.847], [-6.079, -6.38, 13.878], [-4.321, 10.329, 13.894], [-7.333, 7.101, 13.864], [-3.022, 6.052, 13.888], [-10.474, 3.918, 14.105], [-6.157, 2.86, 14.012], [-1.88, 1.812, 13.895], [-9.227, -0.339, 14.021], [-4.953, -1.448, 13.863], [-8.009, -4.642, 13.883], [-2.494, -0.715, 13.849], [-5.504, -3.939, 13.866], [-4.878, 7.831, 13.854], [-8.551, -7.09, 14.056], [-7.942, 4.573, 13.904], [-3.665, 3.523, 14.105], [-11.031, 1.458, 13.885], [-6.801, 0.322, 13.894], [-9.821, -2.853, 14.09], [-10.132, 0.532, 11.616], [-3.992, 6.913, 11.616], [-8.904, -3.723, 11.616], [-7.062, 3.723, 11.616], [-2.763, 2.659, 11.616], [-7.676, -7.977, 11.616], [-5.834, -0.532, 11.616], [-1.535, -1.595, 11.616], [-8.29, 7.977, 11.616], [-11.982, 2.312, 11.644], [-5.842, 8.694, 11.644], [-10.754, -1.942, 11.644], [-8.912, 5.503, 11.644], [-4.614, 4.439, 11.644], [-9.526, -6.197, 11.644], [-7.684, 1.248, 11.644], [-3.385, 0.185, 11.644], [-6.456, -3.006, 11.644], [-0.913, 0.879, 11.644], [-3.984, -2.312, 11.644], [-3.37, 9.388, 11.644], [-7.054, -5.503, 11.644], [-6.44, 6.197, 11.644], [-2.141, 5.133, 11.644], [-9.51, 3.006, 11.644], [-5.212, 1.942, 11.644], [-8.282, -1.248, 11.644], [-8.597, 2.127, 9.365], [-2.456, 8.509, 9.365], [-7.369, -2.127, 9.365], [-5.527, 5.318, 9.365], [-1.228, 4.254, 9.365], [-6.141, -6.382, 9.365], [-4.298, 1.064, 9.365], [0.0, 0.0, 9.365], [-3.07, -3.191, 9.365], [-10.447, 3.908, 9.335], [-4.306, 10.289, 9.335], [-9.219, -0.347, 9.335], [-7.377, 7.098, 9.335], [-3.078, 6.035, 9.335], [-7.991, -4.601, 9.335], [-6.149, 2.844, 9.335], [-1.85, 1.78, 9.335], [-4.92, -1.41, 9.335], [-8.589, -7.098, 9.335], [-2.448, -0.717, 9.335], [-11.045, 1.41, 9.335], [-5.519, -3.908, 9.335], [-4.905, 7.792, 9.335], [-9.817, -2.844, 9.335], [-7.975, 4.601, 9.335], [-3.676, 3.538, 9.335], [-6.747, 0.347, 9.335], [-7.062, 3.723, 7.179], [-10.132, 0.532, 7.179], [-5.834, -0.532, 7.179], [-3.992, 6.913, 7.179], [-8.904, -3.723, 7.179], [-4.606, -4.786, 7.179], [-2.763, 2.659, 7.179], [-7.676, -7.977, 7.179], [-1.535, -1.595, 7.179], [-8.912, 5.503, 7.029], [-11.982, 2.312, 7.029], [-7.684, 1.248, 7.029], [-5.842, 8.694, 7.029], [-10.754, -1.942, 7.029], [-6.456, -3.006, 7.029], [-4.614, 4.439, 7.029], [-9.526, -6.197, 7.029], [-3.385, 0.185, 7.029], [-7.054, -5.503, 7.029], [-0.913, 0.879, 7.029], [-9.51, 3.006, 7.029], [-3.984, -2.312, 7.029], [-3.37, 9.388, 7.029], [-8.282, -1.248, 7.029], [-6.44, 6.197, 7.029], [-2.141, 5.133, 7.029], [-5.212, 1.942, 7.029]]}}, {"contact_thickness": "5 planes", "contact_strains": [-0.0162, -0.0232], "area_A2": 152.83, "weight": 0.5, "values": {"electron_barrier_eV": 0.875, "hole_barrier_eV": 0.867, "work_function_of_slab_underside_eV": 4.26, "vacuum_level_change_on_adding_sheet_eV": 0.621, "rigid_work_of_separation_J_per_m2": 1.237, "spacing_between_outer_planes_A": 2.576}, "largest_force_eV_per_A": 0.02, "structure_from_learned_potential": {"cell_A": [[-3.684, 12.763, 0.0], [-9.211, -9.572, 0.0], [0.0, 0.0, 28.687]], "symbols": ["Pt", "Se", "Se", "Pt", "Se", "Se", "Pt", "Se", "Se", "Pt", "Se", "Se", "Pt", "Se", "Se", "Pt", "Se", "Se", "Pt", "Se", "Se", "Pt", "Se", "Se", "Pt", "Se", "Se", "Pt", "Se", "Se", "Pt", "Se", "Se", "Pt", "Se", "Se", "Pt", "Se", "Se", "W", "W", "W", "W", "W", "W", "W", "W", "W", "Si", "Si", "Si", "Si", "Si", "Si", "Si", "Si", "Si", "Si", "Si", "Si", "Si", "Si", "Si", "Si", "Si", "Si", "W", "W", "W", "W", "W", "W", "W", "W", "W", "Si", "Si", "Si", "Si", "Si", "Si", "Si", "Si", "Si", "Si", "Si", "Si", "Si", "Si", "Si", "Si", "Si", "Si", "W", "W", "W", "W", "W", "W", "W", "W", "W", "Si", "Si", "Si", "Si", "Si", "Si", "Si", "Si", "Si", "Si", "Si", "Si", "Si", "Si", "Si", "Si", "Si", "Si", "W", "W", "W", "W", "W", "W", "W", "W", "W", "Si", "Si", "Si", "Si", "Si", "Si", "Si", "Si", "Si", "Si", "Si", "Si", "Si", "Si", "Si", "Si", "Si", "Si", "W", "W", "W", "W", "W", "W", "W", "W", "W", "Si", "Si", "Si", "Si", "Si", "Si", "Si", "Si", "Si", "Si", "Si", "Si", "Si", "Si", "Si", "Si", "Si", "Si"], "positions_A": [[-16.088, -4.278, 20.137], [-16.079, -2.056, 21.282], [-14.273, -3.459, 18.675], [-17.875, -0.972, 19.919], [-17.663, 1.129, 21.287], [-15.963, -0.002, 18.592], [-19.596, 2.244, 20.152], [-19.572, 4.241, 21.677], [-17.643, 3.417, 18.697], [-14.159, -1.181, 19.911], [-14.12, 0.915, 21.284], [-12.155, -0.255, 18.706], [-15.836, 2.141, 19.908], [-15.873, 4.157, 21.465], [-13.801, 3.188, 18.683], [-17.767, 5.35, 20.272], [-17.887, 7.51, 21.534], [-15.929, 6.39, 18.894], [-12.19, 2.026, 20.149], [-12.295, 4.141, 21.55], [-10.331, 3.19, 19.022], [-14.052, 5.283, 20.17], [-14.12, 7.442, 21.521], [-12.281, 6.4, 18.915], [-16.019, 8.475, 20.17], [-16.089, 10.611, 21.477], [-14.124, 9.554, 18.912], [-8.589, 2.124, 20.44], [-8.609, 4.315, 21.68], [-6.804, 3.105, 19.006], [-10.478, 5.328, 20.292], [-10.391, 7.568, 21.482], [-8.888, 6.412, 18.7], [-12.278, 8.577, 20.181], [-12.174, 10.678, 21.554], [-10.597, 9.838, 18.693], [-14.106, 11.654, 20.29], [-14.165, 13.773, 21.687], [-12.32, 12.841, 19.023], [-2.475, 8.567, 16.155], [-5.477, 5.363, 16.162], [-1.231, 4.254, 16.08], [-8.589, 2.13, 16.098], [-4.338, 1.012, 16.162], [-0.053, 0.018, 16.158], [-7.363, -2.187, 16.162], [-3.069, -3.188, 16.12], [-6.078, -6.383, 16.155], [-4.322, 10.332, 16.189], [-7.331, 7.109, 16.172], [-3.024, 6.07, 16.183], [-10.468, 3.923, 16.254], [-6.134, 2.859, 16.242], [-1.883, 1.805, 16.19], [-9.225, -0.351, 16.259], [-4.949, -1.455, 16.176], [-8.011, -4.649, 16.183], [-2.487, -0.722, 16.154], [-5.498, -3.938, 16.166], [-4.878, 7.84, 16.156], [-8.564, -7.092, 16.276], [-7.931, 4.583, 16.206], [-3.687, 3.524, 16.254], [-11.026, 1.465, 16.202], [-6.8, 0.312, 16.199], [-9.823, -2.84, 16.275], [-10.132, 0.532, 13.877], [-3.992, 6.913, 13.877], [-8.904, -3.723, 13.877], [-7.062, 3.723, 13.877], [-2.763, 2.659, 13.877], [-7.676, -7.977, 13.877], [-5.834, -0.532, 13.877], [-1.535, -1.595, 13.877], [-8.29, 7.977, 13.877], [-11.982, 2.312, 13.926], [-5.842, 8.694, 13.926], [-10.754, -1.942, 13.926], [-8.912, 5.503, 13.926], [-4.614, 4.439, 13.926], [-9.526, -6.197, 13.926], [-7.684, 1.248, 13.926], [-3.385, 0.185, 13.926], [-6.456, -3.006, 13.926], [-0.913, 0.879, 13.926], [-3.984, -2.312, 13.926], [-3.37, 9.388, 13.926], [-7.054, -5.503, 13.926], [-6.44, 6.197, 13.926], [-2.141, 5.133, 13.926], [-9.51, 3.006, 13.926], [-5.212, 1.942, 13.926], [-8.282, -1.248, 13.926], [-8.597, 2.127, 11.642], [-2.456, 8.509, 11.642], [-7.369, -2.127, 11.642], [-5.527, 5.318, 11.642], [-1.228, 4.254, 11.642], [-6.141, -6.382, 11.642], [-4.298, 1.064, 11.642], [0.0, 0.0, 11.642], [-3.07, -3.191, 11.642], [-10.447, 3.908, 11.625], [-4.306, 10.289, 11.625], [-9.219, -0.347, 11.625], [-7.377, 7.098, 11.625], [-3.078, 6.035, 11.625], [-7.991, -4.601, 11.625], [-6.149, 2.844, 11.625], [-1.85, 1.78, 11.625], [-4.92, -1.41, 11.625], [-8.589, -7.098, 11.625], [-2.448, -0.717, 11.625], [-11.045, 1.41, 11.625], [-5.519, -3.908, 11.625], [-4.905, 7.792, 11.625], [-9.817, -2.844, 11.625], [-7.975, 4.601, 11.625], [-3.676, 3.538, 11.625], [-6.747, 0.347, 11.625], [-7.062, 3.723, 9.403], [-10.132, 0.532, 9.403], [-5.834, -0.532, 9.403], [-3.992, 6.913, 9.403], [-8.904, -3.723, 9.403], [-4.606, -4.786, 9.403], [-2.763, 2.659, 9.403], [-7.676, -7.977, 9.403], [-1.535, -1.595, 9.403], [-8.912, 5.503, 9.333], [-11.982, 2.312, 9.333], [-7.684, 1.248, 9.333], [-5.842, 8.694, 9.333], [-10.754, -1.942, 9.333], [-6.456, -3.006, 9.333], [-4.614, 4.439, 9.333], [-9.526, -6.197, 9.333], [-3.385, 0.185, 9.333], [-7.054, -5.503, 9.333], [-0.913, 0.879, 9.333], [-9.51, 3.006, 9.333], [-3.984, -2.312, 9.333], [-3.37, 9.388, 9.333], [-8.282, -1.248, 9.333], [-6.44, 6.197, 9.333], [-2.141, 5.133, 9.333], [-5.212, 1.942, 9.333], [-5.527, 5.318, 7.181], [-8.597, 2.127, 7.181], [-4.298, 1.064, 7.181], [-2.456, 8.509, 7.181], [-7.369, -2.127, 7.181], [-3.07, -3.191, 7.181], [-1.228, 4.254, 7.181], [-6.141, -6.382, 7.181], [0.0, 0.0, 7.181], [-7.377, 7.098, 7.0], [-10.447, 3.908, 7.0], [-6.149, 2.844, 7.0], [-4.306, 10.289, 7.0], [-9.219, -0.347, 7.0], [-4.92, -1.41, 7.0], [-3.078, 6.035, 7.0], [-7.991, -4.601, 7.0], [-1.85, 1.78, 7.0], [-5.519, -3.908, 7.0], [-8.589, -7.098, 7.0], [-7.975, 4.601, 7.0], [-2.448, -0.717, 7.0], [-11.045, 1.41, 7.0], [-6.747, 0.347, 7.0], [-4.905, 7.792, 7.0], [-9.817, -2.844, 7.0], [-3.676, 3.538, 7.0]]}, "structure_after_dft": {"cell_A": [[-3.684, 12.763, 0.0], [-9.211, -9.572, 0.0], [0.0, 0.0, 28.687]], "symbols": ["Pt", "Se", "Se", "Pt", "Se", "Se", "Pt", "Se", "Se", "Pt", "Se", "Se", "Pt", "Se", "Se", "Pt", "Se", "Se", "Pt", "Se", "Se", "Pt", "Se", "Se", "Pt", "Se", "Se", "Pt", "Se", "Se", "Pt", "Se", "Se", "Pt", "Se", "Se", "Pt", "Se", "Se", "W", "W", "W", "W", "W", "W", "W", "W", "W", "Si", "Si", "Si", "Si", "Si", "Si", "Si", "Si", "Si", "Si", "Si", "Si", "Si", "Si", "Si", "Si", "Si", "Si", "W", "W", "W", "W", "W", "W", "W", "W", "W", "Si", "Si", "Si", "Si", "Si", "Si", "Si", "Si", "Si", "Si", "Si", "Si", "Si", "Si", "Si", "Si", "Si", "Si", "W", "W", "W", "W", "W", "W", "W", "W", "W", "Si", "Si", "Si", "Si", "Si", "Si", "Si", "Si", "Si", "Si", "Si", "Si", "Si", "Si", "Si", "Si", "Si", "Si", "W", "W", "W", "W", "W", "W", "W", "W", "W", "Si", "Si", "Si", "Si", "Si", "Si", "Si", "Si", "Si", "Si", "Si", "Si", "Si", "Si", "Si", "Si", "Si", "Si", "W", "W", "W", "W", "W", "W", "W", "W", "W", "Si", "Si", "Si", "Si", "Si", "Si", "Si", "Si", "Si", "Si", "Si", "Si", "Si", "Si", "Si", "Si", "Si", "Si"], "positions_A": [[-16.077, -4.243, 20.111], [-16.093, -2.052, 21.284], [-14.28, -3.399, 18.665], [-17.877, -0.972, 19.922], [-17.699, 1.134, 21.292], [-15.984, 0.014, 18.619], [-19.618, 2.228, 20.129], [-19.604, 4.238, 21.627], [-17.676, 3.442, 18.714], [-14.184, -1.131, 19.925], [-14.124, 0.96, 21.283], [-12.19, -0.218, 18.696], [-15.884, 2.145, 19.922], [-15.889, 4.181, 21.447], [-13.884, 3.206, 18.665], [-17.788, 5.374, 20.283], [-17.858, 7.56, 21.507], [-16.022, 6.45, 18.844], [-12.242, 2.081, 20.098], [-12.364, 4.202, 21.482], [-10.37, 3.212, 18.931], [-14.123, 5.31, 20.104], [-14.149, 7.468, 21.459], [-12.36, 6.396, 18.808], [-16.027, 8.536, 20.115], [-16.072, 10.646, 21.444], [-14.101, 9.613, 18.842], [-8.606, 2.151, 20.364], [-8.641, 4.338, 21.591], [-6.788, 3.129, 18.977], [-10.525, 5.337, 20.219], [-10.431, 7.559, 21.427], [-8.905, 6.416, 18.688], [-12.293, 8.574, 20.121], [-12.208, 10.666, 21.505], [-10.589, 9.819, 18.686], [-14.118, 11.696, 20.251], [-14.194, 13.833, 21.604], [-12.318, 12.846, 18.97], [-2.482, 8.561, 16.167], [-5.488, 5.361, 16.174], [-1.218, 4.261, 16.086], [-8.599, 2.125, 16.073], [-4.338, 1.009, 16.18], [-0.061, 0.015, 16.169], [-7.351, -2.182, 16.177], [-3.07, -3.19, 16.132], [-6.079, -6.381, 16.165], [-4.318, 10.329, 16.181], [-7.335, 7.099, 16.152], [-3.023, 6.052, 16.171], [-10.473, 3.915, 16.39], [-6.157, 2.857, 16.314], [-1.879, 1.812, 16.18], [-9.226, -0.34, 16.319], [-4.952, -1.447, 16.153], [-8.01, -4.645, 16.165], [-2.494, -0.714, 16.139], [-5.504, -3.941, 16.152], [-4.877, 7.83, 16.143], [-8.555, -7.088, 16.352], [-7.943, 4.574, 16.186], [-3.671, 3.524, 16.391], [-11.033, 1.459, 16.172], [-6.802, 0.323, 16.177], [-9.824, -2.848, 16.382], [-10.132, 0.532, 13.897], [-3.992, 6.913, 13.897], [-8.904, -3.723, 13.897], [-7.062, 3.723, 13.897], [-2.763, 2.659, 13.897], [-7.676, -7.977, 13.897], [-5.834, -0.532, 13.897], [-1.535, -1.595, 13.897], [-8.29, 7.977, 13.897], [-11.982, 2.312, 13.932], [-5.842, 8.694, 13.932], [-10.754, -1.942, 13.932], [-8.912, 5.503, 13.932], [-4.614, 4.439, 13.932], [-9.526, -6.197, 13.932], [-7.684, 1.248, 13.932], [-3.385, 0.185, 13.932], [-6.456, -3.006, 13.932], [-0.913, 0.879, 13.932], [-3.984, -2.312, 13.932], [-3.37, 9.388, 13.932], [-7.054, -5.503, 13.932], [-6.44, 6.197, 13.932], [-2.141, 5.133, 13.932], [-9.51, 3.006, 13.932], [-5.212, 1.942, 13.932], [-8.282, -1.248, 13.932], [-8.597, 2.127, 11.636], [-2.456, 8.509, 11.636], [-7.369, -2.127, 11.636], [-5.527, 5.318, 11.636], [-1.228, 4.254, 11.636], [-6.141, -6.382, 11.636], [-4.298, 1.064, 11.636], [0.0, 0.0, 11.636], [-3.07, -3.191, 11.636], [-10.447, 3.908, 11.636], [-4.306, 10.289, 11.636], [-9.219, -0.347, 11.636], [-7.377, 7.098, 11.636], [-3.078, 6.035, 11.636], [-7.991, -4.601, 11.636], [-6.149, 2.844, 11.636], [-1.85, 1.78, 11.636], [-4.92, -1.41, 11.636], [-8.589, -7.098, 11.636], [-2.448, -0.717, 11.636], [-11.045, 1.41, 11.636], [-5.519, -3.908, 11.636], [-4.905, 7.792, 11.636], [-9.817, -2.844, 11.636], [-7.975, 4.601, 11.636], [-3.676, 3.538, 11.636], [-6.747, 0.347, 11.636], [-7.062, 3.723, 9.377], [-10.132, 0.532, 9.377], [-5.834, -0.532, 9.377], [-3.992, 6.913, 9.377], [-8.904, -3.723, 9.377], [-4.606, -4.786, 9.377], [-2.763, 2.659, 9.377], [-7.676, -7.977, 9.377], [-1.535, -1.595, 9.377], [-8.912, 5.503, 9.341], [-11.982, 2.312, 9.341], [-7.684, 1.248, 9.341], [-5.842, 8.694, 9.341], [-10.754, -1.942, 9.341], [-6.456, -3.006, 9.341], [-4.614, 4.439, 9.341], [-9.526, -6.197, 9.341], [-3.385, 0.185, 9.341], [-7.054, -5.503, 9.341], [-0.913, 0.879, 9.341], [-9.51, 3.006, 9.341], [-3.984, -2.312, 9.341], [-3.37, 9.388, 9.341], [-8.282, -1.248, 9.341], [-6.44, 6.197, 9.341], [-2.141, 5.133, 9.341], [-5.212, 1.942, 9.341], [-5.527, 5.318, 7.19], [-8.597, 2.127, 7.19], [-4.298, 1.064, 7.19], [-2.456, 8.509, 7.19], [-7.369, -2.127, 7.19], [-3.07, -3.191, 7.19], [-1.228, 4.254, 7.19], [-6.141, -6.382, 7.19], [0.0, 0.0, 7.19], [-7.377, 7.098, 7.03], [-10.447, 3.908, 7.03], [-6.149, 2.844, 7.03], [-4.306, 10.289, 7.03], [-9.219, -0.347, 7.03], [-4.92, -1.41, 7.03], [-3.078, 6.035, 7.03], [-7.991, -4.601, 7.03], [-1.85, 1.78, 7.03], [-5.519, -3.908, 7.03], [-8.589, -7.098, 7.03], [-7.975, 4.601, 7.03], [-2.448, -0.717, 7.03], [-11.045, 1.41, 7.03], [-6.747, 0.347, 7.03], [-4.905, 7.792, 7.03], [-9.817, -2.844, 7.03], [-3.676, 3.538, 7.03]]}}], "notes_on_the_results": {"notes": ["the sheet is chemically bound, by over 1 J/m², so mixed states may lie in its gap, and the barriers only say where the free sheet's edges would lie"]}, "run_times": ["starting structure from the learned potential PET-MAD, 2 runs (147 to 174 atoms): 87 to 134 s each on 16 vCPUs (AMD EPYC).", "r²SCAN+rVV10 relaxation in our DFT code, 2 runs (147 to 174 atoms): 509 to 621 s each on 60 vCPUs (AMD EPYC).", "r²SCAN+rVV10 single point in our DFT code, 2 runs (147 to 174 atoms): 241 to 285 s each on 60 vCPUs (AMD EPYC).", "r²SCAN+rVV10 single points on the whole and its two parts in our DFT code, 2 runs (147 to 174 atoms): 170 to 399 s each on 60 vCPUs (AMD EPYC, Intel Xeon)."]}